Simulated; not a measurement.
{"formula": "Y6FeSb2", "space_group": "P-62m", "property": "surface energy and work function", "of": {"face": "(0 0 0 1)", "terminations": ["Y3Sb2, with Y3Fe at 2.09 Å beneath it as cut", "Y3Fe, with Y3Sb2 at 2.09 Å beneath it as cut"]}, "method": {"name": "r²SCAN+rVV10 on a slab", "program": "dft", "known_error": "In our r²SCAN tests on four faces of Fe and Ni, work functions were 0.25 to 1.0 eV too low, and Fe's mean surface energy matched measurement; other magnets' are untested."}, "notes": ["The slab was started in the crystal's magnetic order, and no other was tried at the face.", "The surface stress is rough: in our test on one face of a metal, it went from 0.8 to 1.9 N/m with the mesh and the thickness.", "The moments are sizes, for each element's outermost atoms, however deep those lie. Each is within a sphere whose radius is about 0.4 of its atom's shortest bond, so a change in that bond at the face changes the value by that alone.", "The slab's two sides differ, so its energy and stress are their means, and any pair of numbers is in the order of the terminations.", "The slab is bare and stoichiometric. A learned potential (PET-OMat) chose its cut and starting positions, from which r²SCAN+rVV10 relaxed it, with its middle held. A reconstruction may have been missed, and no other thickness was tried.", "The values leave out spin–orbit coupling.", "The remaining notes are on the crystal's structure and ground state.", "r²SCAN puts the magnetic metals Cr, Fe and Co too low in energy beside many of their compounds, so one that has been made can seem unstable, most of all where that element is among its competing phases.", "r²SCAN+rVV10 can give a metal moments that are too large, or that the real one lacks, and can choose the wrong order."], "caution": "The crystal's structure or ground state is in some doubt; see the notes after the results.", "structure": {"cell": {"a": 8.225, "c": 4.175}, "sites": [["Y", "3f", 0.4041, 0, 0], ["Y", "3g", 0.7615, 0, 0.5], ["Fe", "1a", 0, 0, 0], ["Sb", "2d", "1/3", "2/3", 0.5]], "relaxed_in": "r²SCAN+rVV10", "starting_structure": "a measured one from the Crystallography Open Database", "slab": {"atoms": 108, "thickness_A": 12.5, "surface_cell": {"a": 8.22, "b": 28.49, "gamma": 90.0}}}, "values": {"mean_surface_energy_J_per_m2": 1.27, "work_function_eV": [3.25, 3.29], "mean_tensile_surface_stress_averaged_over_directions_N_per_m": 1.1, "outer_atoms_move_out_from_slab_middle_A": [{"Y": 0.04, "Sb": -0.08}, {"Y": -0.09, "Fe": -0.18}], "moment_within_spheres_of_topmost_atoms_μB": [{"Fe": 2.79}, {"Fe": 2.56}], "their_moment_within_spheres_in_the_crystal_μB": [{"Fe": 2.72}, {"Fe": 2.72}]}, "ground_state": {"method": "r²SCAN+rVV10", "program": "dft", "energy_above_hull_meV_per_atom": 27, "magnetic_order": "antiferromagnetic"}, "notes_on_the_results": {"notes": ["The cut breaks 15.4 Y–Y (3.56 to 3.61 Å), 10.2 Y–Sb (3.25 to 3.27 Å) and 5.1 Y–Fe (2.84 to 2.88 Å) bonds per nm², for the two new faces together.", "The remaining notes are on the crystal's structure and ground state.", "In its magnetic order, a distortion shifts atoms by up to 0.06 Å, which is averaged out in the structure that is given."]}, "run_times": {"this_property": ["The learned potential PET-OMat, first guess at the structure, which DFT may not use (36 atoms): 11 s on 4 vCPUs (AMD EPYC).", "The learned potential PET-OMat, screening and relaxations of candidate slabs, 5 runs: from 10 s (at most 96 atoms) to 3.4 min (at most 112 atoms, 3 faces) on 16 vCPUs (AMD EPYC), summing to 8.2 min.", "r²SCAN+rVV10 relaxation in a fixed cell, 2 runs (36 atoms, 45 k-points, spin-polarised, cell with vacuum, 5 steps): 5.9 to 6.2 min each on 16 vCPUs (AMD EPYC).", "r²SCAN+rVV10 relaxation in a fixed cell (72 atoms, 18 k-points, spin-polarised, cell with vacuum, 8 steps): 25 min on 32 vCPUs (AMD EPYC).", "r²SCAN+rVV10 single point, 4 runs (36 atoms, spin-polarised): from 5.3 min to 8.5 min (both of those: 91 k-points, cell with vacuum) on 16 vCPUs (AMD EPYC), summing to 28 min.", "r²SCAN+rVV10 single point (72 atoms, 26 k-points, spin-polarised, cell with vacuum): 13 min on 32 vCPUs (AMD EPYC).", "r²SCAN+rVV10 relaxation in a fixed cell (108 atoms, 10 k-points, spin-polarised, cell with vacuum, 10 steps): 29 min on 32 vCPUs (AMD EPYC).", "r²SCAN+rVV10 single point (108 atoms, 14 k-points, spin-polarised, cell with vacuum): 17 min on 32 vCPUs (AMD EPYC).", "r²SCAN+rVV10 single point (36 atoms, 224 k-points, spin-polarised): 5.8 min on 16 vCPUs (AMD EPYC).", "Together these used 59 vCPU-hours.", "These runs were for 4 cuts of its faces together."]}}